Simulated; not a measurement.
{"material": "amorphous Hf₆₀Al₂₀Zr₁₄Si₆ oxide", "nominal_atomic_percent": {"Al": 6.9, "Hf": 20.69, "O": 65.52, "Si": 2.07, "Zr": 4.83}, "how_its_cells_were_made": "The learned potential PET-MAD-S 1.6 cooled 6 melts of about 100 atoms (starting temperature 4200 to 4500 K) at 94 to 280 K/ps, with its pressure corrected to DFT's, to 45% of their starting temperature, and then to 300 K in a few ps. VASP, in r²SCAN+rVV10 without spin, then relaxed each glass's atoms and volume at 0 K. Springs kept the hot anions from pairing. So fast a quench leaves more disorder than a real glass has, and the composition may really crystallise or unmix.", "cell": "Number 5 of 6. One cell's values scatter about the glass's.", "atoms_in_the_cell": {"Al": 6, "Hf": 21, "O": 65, "Si": 2, "Zr": 5}, "structure": {"method": "A learned potential's quench, last relaxed in r²SCAN+rVV10 by our DFT code.", "cubic_cell_side_angstrom": 10.63, "positions_angstrom": {"Al": [[4.17, 3.75, 9.52], [10.6, 0.67, 9.09], [0.79, 7.96, 4.52], [5.64, 6.51, 9.59], [7.87, 0.02, 0.76], [3.03, 0.28, 8.35]], "Hf": [[1.77, 4.34, 1.12], [10.4, 10.41, 6.08], [6.34, 3.47, 0.7], [9.48, 2.68, 0.62], [9.04, 7.3, 6.52], [8.2, 9.16, 3.91], [4.38, 6.21, 1.77], [3.74, 8.06, 4.4], [1.03, 4.89, 4.9], [5.3, 0.55, 2.97], [2.89, 0.56, 4.86], [1.82, 8.31, 1.16], [3.87, 5.55, 6.45], [6.81, 1.36, 5.76], [1.29, 8.06, 8.15], [4.68, 3.62, 3.77], [6.14, 8.61, 6.96], [6.99, 4.56, 7.76], [9.13, 8.66, 9.59], [9.38, 5.48, 9.82], [10.59, 0.56, 2.82]], "O": [[1.19, 10.21, 1.65], [5.43, 2.39, 2.17], [7.42, 2.72, 7.12], [4.86, 5.06, 10.61], [10.2, 6.52, 4.76], [0.91, 4.71, 9.58], [7.65, 1.79, 0.67], [9.54, 10.59, 10.42], [7.79, 5.64, 6.18], [0.72, 4.2, 6.95], [7.04, 7.8, 5.24], [9.88, 3.57, 5.08], [8.9, 1.14, 5.82], [10.3, 4.67, 0.93], [1.68, 0.66, 9.51], [9.26, 7.11, 0.43], [3.02, 0.91, 6.74], [6.1, 10.31, 1.41], [10.25, 9.52, 4.08], [6.95, 0.1, 4.11], [2.09, 9.29, 4.72], [7.31, 5.92, 9.32], [10.33, 9.7, 8.18], [3.25, 7.76, 2.5], [2.8, 9.2, 8.06], [4.28, 0.53, 9.6], [4.52, 7.44, 6.19], [3.37, 9.56, 0.65], [8.54, 4.82, 3.26], [0.79, 8.27, 10.06], [9.38, 2.32, 2.79], [5.24, 6.92, 3.55], [0.91, 1.02, 4.57], [7.85, 8.18, 7.94], [2.94, 4.14, 5.13], [0.59, 7.63, 2.67], [0.83, 2.13, 1.28], [5.33, 8.12, 8.74], [3.27, 1.04, 2.76], [2.17, 6.22, 7.72], [8.12, 4.2, 0.35], [0.29, 1.29, 7.35], [5.32, 7.46, 0.48], [2.2, 6.65, 4.95], [8.15, 7.34, 3.0], [7.27, 2.95, 4.38], [4.5, 9.88, 4.37], [5.42, 4.83, 5.29], [6.07, 10.53, 6.9], [9.96, 6.93, 8.36], [0.38, 8.27, 6.3], [3.1, 2.99, 0.11], [9.85, 2.3, 9.34], [2.41, 6.2, 0.74], [0.82, 4.8, 2.98], [5.16, 5.53, 8.02], [3.39, 4.43, 2.44], [5.96, 4.84, 2.48], [5.83, 3.18, 9.37], [7.35, 9.43, 10.18], [8.96, 4.4, 8.17], [8.73, 9.25, 5.88], [4.88, 1.82, 4.78], [8.8, 10.28, 2.24], [3.11, 3.97, 8.11]], "Si": [[8.76, 3.33, 3.91], [1.65, 4.71, 8.17]], "Zr": [[5.21, 9.44, 10.34], [6.93, 5.97, 4.19], [2.61, 0.95, 0.69], [9.79, 6.23, 2.36], [9.63, 2.79, 7.08]]}}, "density": {"method": "The volume that VASP's r²SCAN+rVV10 gave after the learned potential's quench.", "known_error": "It was 4% from the measured density (root mean square) in 45 oxide glasses and dense films.", "g_per_cm3": 7.55}, "thermal_conductivity": {"method": "Calculated by the harmonic theory of Allen and Feldman, in r²SCAN+rVV10 without spin, by our plane-wave PAW DFT code. That relaxed the cell's atoms again at its volume, to 0.003 eV/Å, and found its force constants by perturbation theory, at 500 eV and Γ. They were interpolated to 4×4×4 wavevectors, with the long-ranged forces of the Born charges. A mode's diffusivity sums its couplings to the others by the heat flux, and we gave that sum's delta function a Gaussian's standard deviation of 1.2 meV, which is four spacings of the lower half of the modes. The modes have Bose–Einstein statistics, and the structure is frozen at every temperature. Anharmonicity, the long free paths of sound waves, any electrons' heat and a film's interfaces are left out.", "known_error": "It usually reads low, and it failed its check on films. For about 55 bulk oxide glasses at room temperature, it gave a median 0.8 of the measured value, and 0.65 to 1.1 for eight in ten. About a quarter of those were measured as diffusivities, which we multiplied by our own heat capacities. For 19 oxide and nitride films the median was 0.8 too, but that range was 0.5 to 1.6, and it predicted the changes between one laboratory's films no better than assuming none. In–Zn and In–Ga–Zn oxides read 0.45 to 0.75, and no oxide of Hf or Zr could be checked. Other temperatures are nearly unchecked, and the cold values can be much lower still, as Si₃N₄'s was at 100 K.", "at_300_k_w_per_m_k": 0.815, "along_x_y_and_z_at_300_k_w_per_m_k": [0.82, 0.786, 0.838], "by_temperature_w_per_m_k": {"100 K": 0.382, "150 K": 0.54, "200 K": 0.661, "250 K": 0.75, "300 K": 0.815, "400 K": 0.896, "500 K": 0.943, "600 K": 0.971}}, "dielectric_response": {"method": "Perturbation theory in r²SCAN+rVV10 by our DFT code, on a shifted 2×2×2 mesh, with the ions' part from the harmonic modes at Γ. One soft mode can dominate that part in a cell.", "known_error": "These weren't themselves checked against measurements. In 356 oxide cells both constants were a median 2% above those of a method in VASP, whose static constant erred by about 25% against measured oxides. That one was 1.6 to 1.8 times too high for five of nine films with much La or Zr, and only 0.4 to 0.6 of the four highest measured constants, those of Nb₂O₅, SrTa₂O₆, LaLuO₃ and a bismuth borate.", "electronic_dielectric_constant": 4.06, "static_dielectric_constant": 15.8, "mean_born_charges_e": {"Al": 2.99, "Hf": 4.86, "O": -2.35, "Si": 3.49, "Zr": 5.14}}, "notes_on_the_results": {"remarks": ["1 of the 6 melts showed Bragg peaks at first, and ended amorphous only when cooled again, faster."]}, "run_times": ["r²SCAN+rVV10 relaxation, perturbation theory with a field and Allen–Feldman sums in our DFT code (99 atoms): 735 s on 16 vCPUs (AMD EPYC)."]}